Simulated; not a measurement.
{"material": "amorphous Ta₀.₆Ca₀.₄O₁.₉ on GaN", "family": "amorphous insulators on GaN and silicon carbide", "design": {"channel": "GaN", "host": "Ta", "guest": "Ca", "share": 0.4, "nitrogen": 0}, "what": "one cell of amorphous Ta₀.₆Ca₀.₄O₁.₉", "formula": "Ca15Ta22O70", "method": "Quenched from the melt with the learned potential PET-MAD, which also gave the vibrations, and relaxed with its cell in r²SCAN (our DFT code). The gap with vibrations is from one snapshot, so its difference from the gap at rest is noisy. A gap is at Γ. It passes over one filled level for every 20 anions, and up to as many empty ones that are spread over fewer than ten atoms. The optical permittivity is from r²SCAN in VASP.", "check_against_measurements": {"summary": "Barriers for holes were compared with 18 photoemission values from three groups, mostly of simple oxides on GaN. A change of insulator within one group's values was 0.63 eV off, against 1.03 eV for predicting no change, but among the metal oxides alone it was hardly better than predicting no change. Barriers for electrons failed the same check (1.6 eV off, no better than no change), and oxynitrides, the interface's own dipole and the other properties are unchecked.", "properties": {"barrier for holes": {"bar": "missed, with an error in a change of 0.63 eV, where 0.5 was allowed and predicting no change gives 1.03", "least_change_taken_as_resolved": "0.65 eV"}}, "failed": {"barrier for electrons": "an error in a change of 1.63 eV, against a bar of 0.50 and 1.60 for predicting no change"}}, "known_limit": "Against 12 measured cases on GaN and SiC, ten of this method's conduction edges were within about 0.8 eV, as often high as low. MgO's was about 3 eV too low, and that of an oxide of Al and Ti 1.5 eV too high. So a change in the barrier for electrons between insulators was no better than predicting none.", "caveats": ["By our own rule, a cell is partly crystallised if its cations' strongest Bragg peak is over half a perfect crystal's. Glassy ones have 0.15 to 0.4 of it, and some lie between.", "The hybrid's gaps of these glasses can miss those of real films by about 2 eV either way. Silica's is 9.9 eV against a measured 8.9 (Afanas'ev and Stesmans, 2000), and MgO's barriers on GaN are 2.3 eV for holes and 0.1 for electrons, against a measured 1.2 and 2.8 (Supardan and colleagues, 2019)."], "quench_ps": 14.1, "partly_crystallised": false, "density_g_cm3": 5.582, "optical_permittivity_zz": 3.28, "gap_ev": {"r2scan": 4.172, "hse06": 5.244, "dielectric_dependent_pbe0": 6.524, "dielectric_dependent_pbe0_with_vibrations": 6.212}, "cations": {"Ca": {"anions_around": 6.0, "median_bond_angstrom": 2.394}, "Ta": {"anions_around": 5.455, "median_bond_angstrom": 1.962}}, "largest_force_left_ev_angstrom": 0.06, "structure_from_learned_potential": {"lattice_angstrom": [[11.983, 0.0, 0.0], [0.0, 11.983, 0.0], [0.0, 0.0, 11.983]], "sites_fractional": [["O", 0.5856, 0.7284, 0.538], ["O", 0.6014, 0.2142, 0.9382], ["O", 0.4859, 0.7353, 0.9396], ["O", 0.5142, 0.0077, 0.269], ["O", 0.4454, 0.463, 0.3219], ["O", 0.9992, 0.7772, 0.7455], ["Ca", 0.8488, 0.181, 0.3209], ["Ca", 0.8413, 0.8691, 0.7973], ["Ta", 0.9228, 0.0443, 0.0427], ["Ca", 0.9975, 0.6922, 0.5661], ["Ca", 0.2206, 0.2033, 0.0176], ["Ca", 0.6301, 0.6786, 0.1519], ["Ta", 0.4023, 0.3887, 0.1806], ["O", 0.8514, 0.5475, 0.5888], ["O", 0.3297, 0.8684, 0.415], ["O", 0.7446, 0.7046, 0.7261], ["Ta", 0.1553, 0.3419, 0.3216], ["O", 0.4418, 0.2523, 0.2932], ["O", 0.692, 0.8519, 0.2439], ["Ta", 0.4093, 0.1156, 0.2264], ["O", 0.2624, 0.0825, 0.259], ["O", 0.5556, 0.9713, 0.0514], ["Ta", 0.8383, 0.4719, 0.2675], ["Ca", 0.8723, 0.8366, 0.3213], ["O", 0.702, 0.13, 0.1998], ["O", 0.5038, 0.4061, 0.8525], ["O", 0.5342, 0.6224, 0.7513], ["O", 0.7002, 0.659, 0.9701], ["O", 0.3675, 0.9399, 0.9067], ["Ta", 0.8135, 0.059, 0.5573], ["Ta", 0.6233, 0.7139, 0.853], ["Ta", 0.7293, 0.6549, 0.5783], ["O", 0.3323, 0.3737, 0.0229], ["Ta", 0.3747, 0.6147, 0.3109], ["O", 0.0449, 0.6208, 0.9382], ["O", 0.363, 0.2059, 0.8682], ["O", 0.4562, 0.967, 0.5498], ["O", 0.8664, 0.5149, 0.0924], ["Ca", 0.1753, 0.4478, 0.5955], ["O", 0.1479, 0.8951, 0.2234], ["O", 0.9068, 0.9902, 0.6628], ["O", 0.8865, 0.1831, 0.0042], ["Ta", 0.3276, 0.0578, 0.8149], ["Ta", 0.0954, 0.0532, 0.2522], ["O", 0.2262, 0.3187, 0.4564], ["O", 0.7681, 0.3535, 0.6862], ["O", 0.9725, 0.9609, 0.9192], ["O", 0.0271, 0.4334, 0.2981], ["Ca", 0.0782, 0.9676, 0.7479], ["O", 0.1854, 0.8319, 0.8489], ["O", 0.9391, 0.0237, 0.2133], ["Ca", 0.5884, 0.379, 0.6905], ["O", 0.1234, 0.5979, 0.6912], ["O", 0.8247, 0.3297, 0.2095], ["Ta", 0.325, 0.8747, 0.5786], ["O", 0.1819, 0.088, 0.8599], ["O", 0.4051, 0.4693, 0.6125], ["O", 0.7069, 0.546, 0.2563], ["O", 0.6587, 0.8636, 0.8414], ["O", 0.863, 0.001, 0.4248], ["O", 0.8311, 0.4126, 0.4155], ["Ca", 0.551, 0.8626, 0.3976], ["O", 0.4791, 0.0634, 0.7473], ["O", 0.1109, 0.5863, 0.147], ["O", 0.2696, 0.9908, 0.6778], ["O", 0.8426, 0.2087, 0.521], ["O", 0.0877, 0.558, 0.4717], ["Ta", 0.9709, 0.627, 0.0881], ["Ta", 0.5607, 0.0804, 0.6082], ["Ta", 0.3363, 0.7769, 0.9178], ["Ta", 0.4767, 0.6102, 0.6026], ["O", 0.0431, 0.7528, 0.3818], ["O", 0.2494, 0.3097, 0.199], ["Ca", 0.4206, 0.3431, 0.466], ["Ta", 0.8659, 0.3819, 0.5738], ["O", 0.4004, 0.158, 0.0804], ["Ca", 0.6138, 0.0366, 0.8848], ["O", 0.6941, 0.0784, 0.6934], ["Ca", 0.1157, 0.871, 0.039], ["O", 0.95, 0.7796, 0.0976], ["O", 0.6159, 0.5277, 0.5667], ["O", 0.5276, 0.2269, 0.5723], ["Ca", 0.7259, 0.2744, 0.0688], ["O", 0.2283, 0.4937, 0.3146], ["O", 0.0641, 0.2055, 0.2988], ["Ta", 0.0925, 0.5951, 0.3237], ["O", 0.7785, 0.9774, 0.0472], ["O", 0.9357, 0.6185, 0.2642], ["O", 0.2717, 0.6412, 0.8598], ["O", 0.3807, 0.7546, 0.6556], ["O", 0.0106, 0.3645, 0.6153], ["O", 0.4833, 0.7141, 0.2723], ["O", 0.3785, 0.5453, 0.1502], ["Ta", 0.111, 0.6883, 0.811], ["O", 0.8162, 0.7469, 0.4897], ["O", 0.2756, 0.7607, 0.0529], ["O", 0.3854, 0.6321, 0.4657], ["Ta", 0.4708, 0.2988, 0.9488], ["Ta", 0.1729, 0.8472, 0.3768], ["Ca", 0.246, 0.5479, 0.0225], ["O", 0.2301, 0.6988, 0.3071], ["O", 0.1711, 0.8315, 0.5486], ["O", 0.0973, 0.0675, 0.0856], ["O", 0.5323, 0.3565, 0.1005], ["O", 0.66, 0.0191, 0.4957], ["O", 0.1018, 0.99, 0.4009], ["Ta", 0.6572, 0.9854, 0.1607]]}, "structure_after_r2scan": {"lattice_angstrom": [[11.757, -0.081, -0.096], [-0.081, 11.77, -0.161], [-0.096, -0.161, 12.261]], "sites_fractional": [["O", 0.581, 0.7199, 0.5382], ["O", 0.6157, 0.2294, 0.9424], ["O", 0.4796, 0.7292, 0.9472], ["O", 0.5068, 0.0018, 0.288], ["O", 0.4397, 0.4495, 0.3179], ["O", 0.9932, 0.7803, 0.7472], ["Ca", 0.8672, 0.1909, 0.3304], ["Ca", 0.8238, 0.8865, 0.7777], ["Ta", 0.914, 0.0601, 0.0385], ["Ca", 0.0021, 0.7011, 0.5647], ["Ca", 0.2282, 0.2048, 0.0179], ["Ca", 0.5848, 0.6047, 0.1317], ["Ta", 0.4116, 0.3731, 0.1732], ["O", 0.852, 0.5466, 0.5825], ["O", 0.3356, 0.8608, 0.4198], ["O", 0.7372, 0.7069, 0.7298], ["Ta", 0.1573, 0.3459, 0.3128], ["O", 0.445, 0.2393, 0.2839], ["O", 0.6929, 0.8616, 0.2573], ["Ta", 0.4239, 0.1025, 0.2005], ["O", 0.2672, 0.0717, 0.192], ["O", 0.5286, 0.0303, 0.0919], ["Ta", 0.8309, 0.4589, 0.2703], ["Ca", 0.8695, 0.8233, 0.3142], ["O", 0.7043, 0.1178, 0.2707], ["O", 0.5201, 0.4214, 0.8501], ["O", 0.5219, 0.632, 0.749], ["O", 0.6861, 0.628, 0.9661], ["O", 0.3771, 0.9442, 0.9101], ["Ta", 0.8297, 0.0463, 0.5458], ["Ta", 0.6188, 0.7073, 0.8594], ["Ta", 0.7283, 0.6547, 0.583], ["O", 0.3365, 0.3851, 0.0132], ["Ta", 0.3719, 0.6069, 0.3117], ["O", 0.0216, 0.63, 0.9398], ["O", 0.3808, 0.209, 0.8674], ["O", 0.4679, 0.9514, 0.5637], ["O", 0.8513, 0.5001, 0.0901], ["Ca", 0.1872, 0.4553, 0.5862], ["O", 0.1148, 0.887, 0.2234], ["O", 0.9262, 0.9833, 0.6494], ["O", 0.8976, 0.2017, 0.9925], ["Ta", 0.3376, 0.0589, 0.8147], ["Ta", 0.1009, 0.052, 0.2349], ["O", 0.2349, 0.3269, 0.4425], ["O", 0.7778, 0.3522, 0.6864], ["O", 0.9473, 0.9623, 0.9196], ["O", 0.021, 0.4329, 0.2913], ["Ca", 0.0787, 0.9702, 0.7579], ["O", 0.1783, 0.8337, 0.8582], ["O", 0.9371, 0.0405, 0.2027], ["Ca", 0.5924, 0.3727, 0.6911], ["O", 0.1177, 0.5975, 0.6936], ["O", 0.8141, 0.3179, 0.2021], ["Ta", 0.3254, 0.8706, 0.5782], ["O", 0.1913, 0.0936, 0.8605], ["O", 0.4047, 0.4555, 0.6108], ["O", 0.6961, 0.5298, 0.2613], ["O", 0.6598, 0.8601, 0.8713], ["O", 0.8892, 0.9943, 0.4179], ["O", 0.8327, 0.3942, 0.4126], ["Ca", 0.5542, 0.8532, 0.4004], ["O", 0.4952, 0.0581, 0.7558], ["O", 0.0962, 0.5973, 0.1439], ["O", 0.2747, 0.9874, 0.6824], ["O", 0.8516, 0.2024, 0.5243], ["O", 0.0885, 0.5619, 0.4643], ["Ta", 0.9505, 0.6248, 0.0871], ["Ta", 0.5775, 0.0661, 0.6195], ["Ta", 0.3293, 0.7812, 0.9287], ["Ta", 0.4714, 0.6025, 0.6011], ["O", 0.0392, 0.7571, 0.3814], ["O", 0.2447, 0.3165, 0.1876], ["Ca", 0.4338, 0.3258, 0.4577], ["Ta", 0.8709, 0.3772, 0.5726], ["O", 0.4168, 0.2135, 0.0847], ["Ca", 0.606, 0.0378, 0.9199], ["O", 0.7164, 0.0529, 0.6978], ["Ca", 0.0912, 0.861, 0.0393], ["O", 0.9215, 0.7767, 0.1041], ["O", 0.6161, 0.5203, 0.5731], ["O", 0.5425, 0.2129, 0.5798], ["Ca", 0.7608, 0.3318, 0.0294], ["O", 0.2212, 0.5023, 0.301], ["O", 0.0698, 0.2045, 0.2948], ["Ta", 0.0845, 0.6005, 0.3202], ["O", 0.7553, 0.0137, 0.0616], ["O", 0.921, 0.6158, 0.2624], ["O", 0.2585, 0.6408, 0.8747], ["O", 0.3638, 0.741, 0.647], ["O", 0.0192, 0.3668, 0.6103], ["O", 0.4882, 0.7035, 0.2785], ["O", 0.3855, 0.5425, 0.1544], ["Ta", 0.0991, 0.6864, 0.8148], ["O", 0.8136, 0.7525, 0.4999], ["O", 0.2712, 0.7744, 0.0614], ["O", 0.3792, 0.6151, 0.4651], ["Ta", 0.4829, 0.3168, 0.9466], ["Ta", 0.1755, 0.8531, 0.3753], ["Ca", 0.2431, 0.5498, 0.0363], ["O", 0.2291, 0.7047, 0.304], ["O", 0.1644, 0.8425, 0.5384], ["O", 0.0887, 0.064, 0.0711], ["O", 0.5484, 0.3945, 0.0917], ["O", 0.6726, 0.0023, 0.501], ["O", 0.1549, 0.0138, 0.3823], ["Ta", 0.6575, 0.9973, 0.1918]]}, "run_times": ["r²SCAN and HSE06 on the channel's crystal in our DFT code (4 atoms): 11 s on 16 vCPUs (Intel Xeon).", "melt, quench and vibrations of the glass with PET-MAD, 6 runs (107 atoms): 1,321 to 2,047 s each on 4 vCPUs (AMD EPYC).", "r²SCAN relaxation of the glass in our DFT code, 6 runs (107 atoms): 217 to 996 s each on 16 vCPUs (AMD EPYC, Intel Xeon).", "levels of the glass in our DFT code, once with HSE06 and twice with dielectric-dependent PBE0, 6 runs (107 atoms): 280 to 1,540 s each on 16 vCPUs (AMD EPYC, Intel Xeon).", "melt and quench of the insulator on the channel with PET-MAD, 10 runs (284 atoms): 825 to 2,512 s each on 16 vCPUs (AMD EPYC, Intel Xeon).", "r²SCAN relaxation of the stack in our DFT code, 10 runs (374 atoms): 382 to 1,075 s each on 16 vCPUs (AMD EPYC, Intel Xeon)."]}